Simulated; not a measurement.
{"formula": "CaFe2As2", "space_group": "I4/mmm", "property": "shifts of the vibrations at Γ with pressure", "method": {"name": "harmonic modes at Γ, from force constants by displacements in r²SCAN, in cells with 2% less and more volume, with the shape and atoms relaxed, in the same magnetic order", "program": "The DFT code, with our own scripts for the modes and their slopes", "known_error": "In our only test on a metal, Sb, the slope was nearly twice the measured one, while in 14 insulators without moments, half of 62 measured slopes, all under 10 cm⁻¹ per GPa, were met within 0.4."}, "notes": ["A Grüneisen parameter is −d ln ν/d ln V, and a slope is that times the frequency over the bulk modulus, both at zero pressure and 0 K.", "In our tests, two codes' Grüneisen parameters differed by up to 0.15 for lines above 170 cm⁻¹, and mostly by up to 0.4 for those from 90 to 150, and none under 90 was compared. For a line near 90 cm⁻¹ that pressure softens fast, they were −5.9 and −4.4.", "In our tests on 20 non-magnetic metals in r²SCAN, 1.5 times the k-points along each axis changed the highest line's Grüneisen parameter by 3% or less in 18, and by 10 and 14% in the other two.", "The magnetic order lowers the symmetry, and so splits some lines. Their means are given.", "The k-points can move a metal's low modes far: in our tests a denser mesh raised one by half in one metal, and made a large imaginary one real in another.", "The remaining notes are on the crystal's structure and ground state.", "r²SCAN puts the magnetic metals Cr, Fe and Co too low in energy beside many of their compounds, so one that has been made can seem unstable, most of all where that element is among its competing phases.", "In square sheets of Fe in tetrahedra, r²SCAN gives moments that are too large, and often a gap. Real crystals with such sheets are mostly metals, with smaller moments or, as in FeSe and LiFeAs, no magnetic order.", "r²SCAN can give a metal moments that are too large, or that the real one lacks, and can choose the wrong order."], "caution": "Some of these results are doubtful; see the notes after them.", "values": {"highest_mode_slope_cm-1_per_GPa": 5.6, "highest_mode_gruneisen_parameter": 1.27, "least_gruneisen_parameter_of_modes_from_50_cm-1": 0.6, "modes": [{"frequency_cm-1": 109, "symmetry": "Eg", "allowed_in": "Raman", "gruneisen_parameter": 0.6, "slope_cm-1_per_GPa": 1.1, "kinetic_energy_and_motion": "As 73%, Fe 27%"}, {"frequency_cm-1": 118, "symmetry": "Eu", "allowed_in": "infrared", "gruneisen_parameter": 3.9, "slope_cm-1_per_GPa": 7.5, "kinetic_energy_and_motion": "Ca 86%"}, {"frequency_cm-1": 118, "symmetry": "A2u", "allowed_in": "infrared", "gruneisen_parameter": 3.5, "slope_cm-1_per_GPa": 6.9, "kinetic_energy_and_motion": "Ca 86%"}, {"frequency_cm-1": 197, "symmetry": "A1g", "allowed_in": "Raman", "gruneisen_parameter": 0.86, "slope_cm-1_per_GPa": 2.8, "kinetic_energy_and_motion": "As 100%"}, {"frequency_cm-1": 205, "symmetry": "B1g", "allowed_in": "Raman", "gruneisen_parameter": 1.18, "slope_cm-1_per_GPa": 4.0, "kinetic_energy_and_motion": "Fe 100%; stretches Fe–As"}, {"frequency_cm-1": 239, "symmetry": "Eu", "allowed_in": "infrared", "gruneisen_parameter": 1.24, "slope_cm-1_per_GPa": 4.9, "kinetic_energy_and_motion": "Fe 53%, As 46%; stretches Fe–As"}, {"frequency_cm-1": 254, "symmetry": "A2u", "allowed_in": "infrared", "gruneisen_parameter": 0.82, "slope_cm-1_per_GPa": 3.5, "kinetic_energy_and_motion": "Fe 60%, As 39%; stretches Fe–As"}, {"frequency_cm-1": 266, "symmetry": "Eg", "allowed_in": "Raman", "gruneisen_parameter": 1.27, "slope_cm-1_per_GPa": 5.6, "kinetic_energy_and_motion": "Fe 73%, As 27%; stretches Fe–As"}], "bulk_modulus_GPa": 60, "percent_change_of_axes_for_1_percent_of_volume": {"a": 0.24, "c": 0.52}}, "structure": {"cell": {"a": 3.896, "c": 12.245}, "sites": [["Ca", "2a", 0, 0, 0], ["Fe", "4d", 0, 0.5, 0.25], ["As", "4e", 0, 0, 0.3672]], "relaxed_in": "r²SCAN", "starting_structure": "a calculated one from the Materials Project"}, "ground_state": {"method": "r²SCAN", "program": "dft", "energy_above_hull_meV_per_atom": 7, "magnetic_order": "antiferromagnetic"}, "notes_on_the_results": {"notes": ["In frozen waves, with the same functional and other k-points, the mode nearest to the one at 239 cm⁻¹ lies at 228, so that frequency is doubtful.", "In frozen waves, with the same functional and other k-points, the mode nearest to the one at 266 cm⁻¹ lies at 254, so that frequency is doubtful.", "If it's really a metal, free electrons largely hide the infrared lines.", "A separate calculation of its harmonic spectrum, by frozen waves, found no imaginary mode at its own wavevectors.", "The remaining notes are on the crystal's structure and ground state.", "In its magnetic order, a distortion strains the crystal by up to 2.1%, which is averaged out in the structure that is given."]}, "run_times": {"this_property": ["r²SCAN relaxation in a fixed cell, 8 runs (10 atoms, 504 k-points, spin-polarised): from 10 s (1 step) to 21 s (3 steps) on 16 vCPUs (AMD EPYC), summing to 2.1 min.", "r²SCAN finite-difference Γ-point phonons with their ground state, 3 runs (10 atoms, 504 k-points, spin-polarised): 8.1 to 20 min each on 16 vCPUs, summing to 44 min.", "Together these used 12 vCPU-hours."]}}